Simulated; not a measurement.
{"material": "amorphous La₄₆Hf₃₈Si₁₆ oxynitride with 6% N", "nominal_atomic_percent": {"Hf": 13.98, "La": 16.92, "N": 3.79, "O": 59.42, "Si": 5.89}, "how_its_cells_were_made": "The learned potential PET-MAD-S 1.6 cooled 6 melts of about 100 atoms (starting temperature 4300 to 4500 K) at 94 to 99 K/ps, with its pressure corrected to DFT's, to 45% of their starting temperature, and then to 300 K in a few ps. VASP, in r²SCAN+rVV10 without spin, then relaxed each glass's atoms and volume at 0 K. Springs kept the hot anions from pairing. So fast a quench leaves more disorder than a real glass has, and the composition may really crystallise or unmix.", "cell": "Number 4 of 6. One cell's values scatter about the glass's.", "atoms_in_the_cell": {"Hf": 14, "La": 16, "N": 4, "O": 58, "Si": 6}, "structure": {"method": "A learned potential's quench, last relaxed in r²SCAN+rVV10 by our DFT code.", "cubic_cell_side_angstrom": 11.218, "positions_angstrom": {"Hf": [[4.69, 1.36, 7.14], [7.39, 11.06, 2.59], [6.35, 10.25, 5.68], [0.77, 2.12, 3.95], [4.07, 8.95, 8.13], [0.39, 4.88, 10.25], [9.1, 4.86, 7.77], [3.13, 6.6, 1.29], [4.48, 8.03, 3.87], [0.56, 1.07, 0.04], [2.5, 10.5, 5.81], [8.92, 6.05, 10.73], [8.07, 1.07, 8.4], [2.45, 9.94, 10.78]], "La": [[5.43, 0.74, 11.03], [9.87, 10.73, 5.06], [9.28, 10.06, 0.01], [2.99, 2.98, 1.2], [0.97, 8.98, 2.84], [5.96, 8.17, 11.08], [7.83, 2.98, 5.12], [6.4, 3.94, 9.89], [2.7, 5.06, 4.46], [6.1, 4.88, 2.39], [5.69, 6.12, 6.7], [9.38, 2.78, 1.8], [0.8, 7.76, 7.61], [2.06, 2.53, 8.42], [9.68, 6.52, 4.73], [8.29, 8.38, 8.22]], "N": [[1.48, 5.52, 0.78], [3.17, 9.81, 3.84], [4.57, 10.45, 6.84], [4.48, 3.13, 6.05]], "O": [[2.26, 4.94, 9.35], [6.7, 0.82, 6.98], [10.44, 9.51, 8.86], [8.1, 9.5, 6.21], [1.02, 0.23, 4.46], [4.39, 0.55, 2.0], [10.94, 6.85, 2.59], [7.47, 1.6, 1.81], [1.04, 2.94, 10.59], [7.23, 5.42, 0.41], [2.66, 1.0, 6.89], [9.87, 0.58, 7.51], [7.18, 1.84, 9.98], [9.54, 4.31, 9.79], [10.21, 4.96, 0.9], [5.11, 3.16, 0.44], [0.89, 5.83, 5.85], [9.2, 10.35, 2.54], [10.79, 8.61, 4.68], [4.1, 6.41, 10.67], [1.19, 3.2, 5.77], [9.97, 4.3, 5.82], [10.77, 6.66, 9.86], [9.83, 1.13, 11.21], [0.51, 4.34, 3.11], [2.69, 8.56, 0.94], [0.72, 1.83, 1.93], [2.69, 8.62, 6.39], [7.88, 10.51, 9.29], [5.15, 7.38, 2.06], [4.5, 0.8, 4.64], [7.56, 0.36, 4.56], [0.71, 0.55, 9.16], [8.3, 7.97, 10.76], [3.33, 6.94, 8.09], [5.73, 8.29, 5.47], [3.74, 4.91, 2.24], [0.57, 10.25, 0.5], [2.69, 0.72, 11.07], [2.95, 2.67, 3.7], [10.01, 1.96, 4.07], [7.68, 5.33, 6.14], [5.84, 8.03, 8.48], [7.82, 5.96, 8.93], [2.16, 9.17, 9.02], [8.13, 3.08, 7.65], [0.63, 10.25, 6.85], [5.72, 10.01, 3.53], [4.77, 4.9, 8.58], [0.11, 4.33, 7.96], [8.24, 4.38, 3.31], [4.39, 1.95, 8.96], [4.44, 9.8, 10.11], [5.69, 2.98, 3.67], [6.83, 10.14, 0.84], [4.72, 6.1, 4.58], [2.61, 7.17, 3.26], [9.8, 6.81, 7.09]], "Si": [[0.22, 5.45, 1.93], [4.31, 10.94, 3.35], [4.41, 2.48, 4.51], [11.05, 10.84, 8.15], [3.61, 5.81, 9.21], [0.28, 4.4, 6.33]]}}, "density": {"method": "The volume that VASP's r²SCAN+rVV10 gave after the learned potential's quench.", "known_error": "It was 4% from the measured density (root mean square) in 45 oxide glasses and dense films.", "g_per_cm3": 6.91}, "thermal_conductivity": {"method": "Calculated by the harmonic theory of Allen and Feldman, in r²SCAN+rVV10 without spin, by our plane-wave PAW DFT code. That relaxed the cell's atoms again at its volume, to 0.003 eV/Å, and found its force constants by perturbation theory, at 500 eV and Γ. They were interpolated to 4×4×4 wavevectors, with the long-ranged forces of the Born charges. A mode's diffusivity sums its couplings to the others by the heat flux, and we gave that sum's delta function a Gaussian's standard deviation of 1 meV, which is four spacings of the lower half of the modes. The modes have Bose–Einstein statistics, and the structure is frozen at every temperature. Anharmonicity, the long free paths of sound waves, any electrons' heat and a film's interfaces are left out.", "known_error": "It usually reads low, and it failed its check on films. For about 55 bulk oxide glasses at room temperature, it gave a median 0.8 of the measured value, and 0.65 to 1.1 for eight in ten. About a quarter of those were measured as diffusivities, which we multiplied by our own heat capacities. For 19 oxide and nitride films the median was 0.8 too, but that range was 0.5 to 1.6, and it predicted the changes between one laboratory's films no better than assuming none. In–Zn and In–Ga–Zn oxides read 0.45 to 0.75, and no oxide of Hf or Zr could be checked. Other temperatures are nearly unchecked, and the cold values can be much lower still, as Si₃N₄'s was at 100 K.", "at_300_k_w_per_m_k": 0.717, "along_x_y_and_z_at_300_k_w_per_m_k": [0.744, 0.707, 0.7], "by_temperature_w_per_m_k": {"100 K": 0.391, "150 K": 0.521, "200 K": 0.611, "250 K": 0.674, "300 K": 0.717, "400 K": 0.77, "500 K": 0.799, "600 K": 0.816}}, "dielectric_response": {"method": "Perturbation theory in r²SCAN+rVV10 by our DFT code, on a shifted 2×2×2 mesh, with the ions' part from the harmonic modes at Γ. One soft mode can dominate that part in a cell.", "known_error": "These weren't themselves checked against measurements. In 356 oxide cells both constants were a median 2% above those of a method in VASP, whose static constant erred by about 25% against measured oxides. That one was 1.6 to 1.8 times too high for five of nine films with much La or Zr, and only 0.4 to 0.6 of the four highest measured constants, those of Nb₂O₅, SrTa₂O₆, LaLuO₃ and a bismuth borate.", "electronic_dielectric_constant": 4.05, "static_dielectric_constant": 19.9, "mean_born_charges_e": {"Hf": 4.62, "La": 4.17, "N": -2.67, "O": -2.41, "Si": 3.21}}, "run_times": ["r²SCAN+rVV10 relaxation, perturbation theory with a field and Allen–Feldman sums in our DFT code (98 atoms): 781 s on 16 vCPUs (AMD EPYC)."]}